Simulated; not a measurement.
{"formula": "Y3Ge2", "space_group": "P4/mbm", "property": "plasma frequency and Fermi velocity", "method": {"name": "r²SCAN", "program": "The DFT code and BoltzTraP2 26.3.1", "known_error": "In our tests on 28 metals, its plasma frequencies missed the measured ones by 13% in the median and were mostly too high, most of all in the magnets Fe and FeSn, at 1.7 and 2.6 times the measured."}, "notes": ["BoltzTraP2 interpolated the bands from 567 irreducible k-points. The sums over the Fermi surface are at 300 K, without spin–orbit coupling. The plasma frequency is Drude's, unscreened. All electrons are taken to have one mean free path λ, which isn't calculated. Correlations that make electrons heavier are left out.", "These are the figures of the magnetic order that is given, and can change much with that order."], "caution": "The crystal's structure or ground state is in some doubt; see the notes after the results.", "structure": {"cell": {"a": 7.587, "c": 4.255}, "sites": [["Y", "2a", 0, 0, 0], ["Y", "4h", 0.1726, 0.6726, 0.5], ["Ge", "4g", 0.376, 0.876, 0]], "relaxed_in": "r²SCAN", "starting_structure": "a calculated one from the Alexandria database"}, "values": {"plasma_frequency_eV": 2.32, "rms_fermi_velocity_1e5_m_per_s": 3.02, "resistivity_times_mean_free_path_1e-16_ohm_m2": 30.0, "lowest_plasma_frequency_eV": 1.74, "highest_plasma_frequency_eV": 2.56, "resistivity_times_mean_free_path_along_best_axis_1e-16_ohm_m2": 25.5, "resistivity_times_mean_free_path_along_worst_axis_1e-16_ohm_m2": 46.6, "spin_polarisation_of_current_percent": 33}, "ground_state": {"method": "r²SCAN", "program": "dft", "energy_above_hull_meV_per_atom": 80, "magnetic_order": "ferromagnetic", "kind_of_order_is_decided_in_this_method": false}, "notes_on_the_results": {"notes": ["The plasma frequency is 2.56 eV in the ab plane and 1.74 along c, with a root mean square of 2.32.", "The resistivity times λ is 25.5 × 10⁻¹⁶ Ω m² in the ab plane and 46.6 along c, with a harmonic mean of 30.0.", "The mean plasma frequency is 1.89 eV for the majority spin and 1.34 eV for the minority spin, which add in squares. In these sums the two spins have 0.28 and 0.28 states per eV and atom, with root-mean-square velocities of 3.50 and 2.46 × 10⁵ m/s. With one relaxation time, the current's spin polarisation is 33%, in favour of the majority spin.", "The remaining notes are on the crystal's structure and ground state.", "The magnetic order is undecided, since a rougher run with opposed spins, which are slight within the atomic spheres, ended near or below parallel spins and wasn't followed up. DFT often gives a metal weak moments that the real one lacks, so this one's may not be real."]}, "run_times": {"this_property": ["r²SCAN single point with band energies, 7 runs (10 atoms, 350 k-points, spin-polarised): from 20 s (bands at 42 k-points) to 47 s (bands at 567 k-points) on 16 vCPUs (AMD EPYC), summing to 3.6 min.", "BoltzTraP2, band interpolation and Boltzmann transport, 4 runs (10 atoms, 16 bands): from 4 s (42 irreducible k-points) to 6 s (567 irreducible k-points) on 4 vCPUs (Intel Xeon), summing to 18 s.", "Together these used 58 vCPU-minutes."]}}